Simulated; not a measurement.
{"formula": "Ba2Pd3Sn4Bi", "space_group": "P-4m2", "property": "plasma frequency and Fermi velocity", "method": {"name": "r²SCAN", "program": "The DFT code and BoltzTraP2 26.3.1", "known_error": "In our tests on 28 metals, its plasma frequencies missed the measured ones by 13% in the median and were mostly too high, most of all in the magnets Fe and FeSn, at 1.7 and 2.6 times the measured."}, "notes": ["BoltzTraP2 interpolated the bands from 495 irreducible k-points. The sums over the Fermi surface are at 300 K, without spin–orbit coupling. The plasma frequency is Drude's, unscreened. All electrons are taken to have one mean free path λ, which isn't calculated. Correlations that make electrons heavier are left out."], "values": {"plasma_frequency_eV": 3.55, "rms_fermi_velocity_1e5_m_per_s": 5.2, "resistivity_times_mean_free_path_1e-16_ohm_m2": 22.3, "lowest_plasma_frequency_eV": 2.34, "highest_plasma_frequency_eV": 4.02, "resistivity_times_mean_free_path_along_best_axis_1e-16_ohm_m2": 18.2, "resistivity_times_mean_free_path_along_worst_axis_1e-16_ohm_m2": 40.7}, "structure": {"cell": {"a": 4.808, "c": 11.439}, "sites": [["Ba", "2g", 0, 0.5, 0.2593], ["Pd", "1a", 0, 0, 0], ["Pd", "2g", 0, 0.5, 0.6154], ["Sn", "1c", 0.5, 0.5, 0.5], ["Sn", "1d", 0, 0, 0.5], ["Sn", "2g", 0, 0.5, 0.8478], ["Bi", "1b", 0.5, 0.5, 0]], "relaxed_in": "r²SCAN", "starting_structure": "a calculated one from the Alexandria database"}, "ground_state": {"method": "r²SCAN", "program": "dft", "energy_above_hull_meV_per_atom": 105, "magnetic_order": "none"}, "notes_on_the_results": {"notes": ["The plasma frequency is 4.02 eV in the ab plane and 2.34 along c, with a root mean square of 3.55. On their own k-mesh, these sums have 0.47 states per eV and atom at the Fermi level.", "The resistivity times λ is 18.2 × 10⁻¹⁶ Ω m² in the ab plane and 40.7 along c, with a harmonic mean of 22.3."]}, "run_times": {"this_property": ["r²SCAN single point with band energies (10 atoms, 192 k-points, bands at 40 k-points): 40 s on 4 vCPUs (AMD EPYC).", "r²SCAN single point with band energies, 6 runs (10 atoms, 192 k-points): from 17 s (bands at 216 k-points) to 51 s (bands at 320 k-points) on 16 vCPUs (AMD EPYC), summing to 3.6 min.", "BoltzTraP2, band interpolation and Boltzmann transport, 4 runs (10 atoms, 5 bands): from 3 s (90 irreducible k-points) to 4 s (495 irreducible k-points) on 4 vCPUs (Intel Xeon), summing to 14 s.", "Together these used 61 vCPU-minutes."]}}